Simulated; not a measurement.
{"material": "amorphous Ta₀.₈Al₀.₂O₂.₃ on SiGe₃", "family": "amorphous insulators on silicon, germanium and other cubic channels", "design": {"channel": "SiGe3", "host": "Ta", "guest": "Al", "share": 0.2, "nitrogen": 0}, "what": "one periodic stack of amorphous Ta₀.₈Al₀.₂O₂.₃ and SiGe₃(001), with two interfaces", "formula": "Al7Ta29Ge64O99Si24", "method": "A stack is periodic, with two abrupt interfaces on SiGe₃(001), and has no native oxide, interlayer, hydrogen or fixed charge. The insulator has just enough extra anions to take the electrons of the faces' cut bonds. The channel is an unstrained, ordered cell of eight atoms, and not a random alloy. The insulator was melted and quenched between the faces by the learned potential PET-MAD, with every mass set to 25 u, under restraints that keep the channel whole, its back bonds free of anions, the anions apart and the film unpolarised. Then r²SCAN relaxed it for up to about eight steps at one k-point, with the channel's inner planes held, and lined up the two sides by the potentials at their atoms. The insulator's edges are medians over 6 cells of the glass alone, which PET-MAD quenched and r²SCAN relaxed. They are from PBE0 with 1/ε∞ of exact exchange, in one snapshot of PET-MAD's zero-point and 300 K vibrations. The channel's edges are HSE06's at r²SCAN's lattice, with the valence edge raised as spin–orbit coupling raises r²SCAN's. The code is our DFT code, but for the channel's lattice and spin–orbit shift and the glass's ε∞, which are VASP's.", "check_against_measurements": {"summary": "This method failed its check, against internal photoemission from one group on 12 channels and photoemission from seven groups on silicon. Between channels, a change in the insulator's conduction edge over the channel's valence edge was 0.68 eV off (root mean square), where 0.5 was allowed and predicting no change gives 0.70. A change of insulator was 0.69 eV off for electrons, against 0.64, and 0.87 for holes, against 0.92. Without silica, both were about twice as far off as predicting no change. Against internal photoemission, the conduction edges of insulators other than silica lay 0.5 eV too low on silicon, on average, and 0.5 eV too high on germanium. Barriers for holes were 0.7 eV too high on average, and Al₂O₃'s and HfO₂'s on silicon 0.9 to 2.3 eV too high. Nine of the alloy channels weren't compared, SiGe among them. The channel's gap, which the barrier for electrons subtracts, is unchecked, as are the density, the permittivity and the bonds.", "properties": {}}, "caveats": ["The potential feels no long-range field, and it sets where the ions near the interface end up, and so the interface's dipole. Melting eight pairs again in r²SCAN moved their mean barriers by up to 0.7 eV, and the standard errors leave that out.", "A stack has a gap if r²SCAN gives it over 0.3 eV at its one k-point. The others are averaged in, and the mean is unsound if they are the majority.", "By our own rule, a cell is partly crystallised if its cations' strongest Bragg peak is over half a perfect crystal's. Glassy ones have 0.15 to 0.4 of it, and some lie between.", "The hybrid's gaps of these glasses can miss those of real films by about 2 eV either way. Silica's is 9.9 eV against a measured 8.9 (Afanas'ev and Stesmans, 2000)."], "this_stack": {"electron_barrier_ev": 1.604, "hole_barrier_ev": 3.249, "r2scan_gap_at_one_k_point_ev": 1.102}, "mean_of_all_stacks": {"electron_barrier_ev": 1.413, "hole_barrier_ev": 3.435, "percent_with_a_gap": 100.0}, "partly_crystallised": false, "strongest_bragg_peak_of_the_cations": 0.175, "mean_atom_of_the_channel_faces": {"bonds_to_insulator_anions": 2.0, "bonds_to_insulator_cations": 0.0, "bonds_along_the_face": 0.0, "share_with_under_four_bonds": 0.0}, "largest_force_left_ev_angstrom": 0.104, "quench_ps": 13.8, "structure_from_learned_potential": {"lattice_angstrom": [[11.229, 0.0, 0.0], [0.0, 11.229, 0.0], [0.0, 0.0, 32.964]], "sites_fractional": [["Ge", 0.9906, 0.9833, 0.4288], ["Ge", 0.2691, 0.2641, 0.4289], ["Ge", 0.0147, 0.5101, 0.4104], ["Ge", 0.2165, 0.7183, 0.4308], ["Ge", 0.5016, 0.9889, 0.4238], ["Ge", 0.6965, 0.2115, 0.4262], ["Ge", 0.4814, 0.4737, 0.4257], ["Ge", 0.7725, 0.7769, 0.4225], ["Ge", 0.3678, 0.1167, 0.3845], ["Ge", 0.3687, 0.619, 0.386], ["Ge", 0.868, 0.1209, 0.3872], ["Ge", 0.8676, 0.6307, 0.3776], ["Si", 0.14, 0.3685, 0.3794], ["Si", 0.125, 0.8718, 0.3853], ["Si", 0.6162, 0.3659, 0.3815], ["Si", 0.6288, 0.8766, 0.3801], ["Si", 0.2458, 0.9943, 0.3424], ["Si", 0.2521, 0.5, 0.3399], ["Si", 0.7509, 0.0007, 0.3406], ["Si", 0.7434, 0.4933, 0.3412], ["Ge", 0.9976, 0.2475, 0.3428], ["Ge", 0.003, 0.7544, 0.3397], ["Ge", 0.4925, 0.2438, 0.3404], ["Ge", 0.4981, 0.7476, 0.3427], ["Ge", 0.1264, 0.1236, 0.2981], ["Ge", 0.3736, 0.3764, 0.2981], ["Ge", 0.1264, 0.6236, 0.2981], ["Ge", 0.3736, 0.8764, 0.2981], ["Ge", 0.6264, 0.1236, 0.2981], ["Ge", 0.8736, 0.3764, 0.2981], ["Ge", 0.6264, 0.6236, 0.2981], ["Ge", 0.8736, 0.8764, 0.2981], ["Ge", 0.0014, 0.9986, 0.2545], ["Ge", 0.2486, 0.2514, 0.2545], ["Ge", 0.0014, 0.4986, 0.2545], ["Ge", 0.2486, 0.7514, 0.2545], ["Ge", 0.5014, 0.9986, 0.2545], ["Ge", 0.7486, 0.2514, 0.2545], ["Ge", 0.5014, 0.4986, 0.2545], ["Ge", 0.7486, 0.7514, 0.2545], ["Ge", 0.3736, 0.1236, 0.212], ["Ge", 0.3736, 0.6236, 0.212], ["Ge", 0.8736, 0.1236, 0.212], ["Ge", 0.8736, 0.6236, 0.212], ["Si", 0.1264, 0.3764, 0.212], ["Si", 0.1264, 0.8764, 0.212], ["Si", 0.6264, 0.3764, 0.212], ["Si", 0.6264, 0.8764, 0.212], ["Si", 0.2486, 0.9986, 0.1703], ["Si", 0.2486, 0.4986, 0.1703], ["Si", 0.7486, 0.9986, 0.1703], ["Si", 0.7486, 0.4986, 0.1703], ["Ge", 0.0014, 0.2514, 0.1703], ["Ge", 0.0014, 0.7514, 0.1703], ["Ge", 0.5014, 0.2514, 0.1703], ["Ge", 0.5014, 0.7514, 0.1703], ["Ge", 0.1264, 0.1236, 0.1277], ["Ge", 0.3736, 0.3764, 0.1277], ["Ge", 0.1264, 0.6236, 0.1277], ["Ge", 0.3736, 0.8764, 0.1277], ["Ge", 0.6264, 0.1236, 0.1277], ["Ge", 0.8736, 0.3764, 0.1277], ["Ge", 0.6264, 0.6236, 0.1277], ["Ge", 0.8736, 0.8764, 0.1277], ["Ge", 0.0027, 0.9975, 0.0838], ["Ge", 0.2497, 0.2505, 0.0811], ["Ge", 0.0021, 0.4969, 0.0832], ["Ge", 0.2462, 0.7552, 0.0874], ["Ge", 0.5005, 0.0005, 0.0841], ["Ge", 0.7494, 0.2518, 0.0862], ["Ge", 0.4984, 0.5004, 0.0848], ["Ge", 0.7483, 0.7536, 0.0827], ["Ge", 0.3823, 0.1262, 0.0387], ["Ge", 0.3555, 0.618, 0.047], ["Ge", 0.8613, 0.1131, 0.0449], ["Ge", 0.8773, 0.6281, 0.0415], ["Si", 0.1223, 0.3715, 0.0379], ["Si", 0.1436, 0.8863, 0.0433], ["Si", 0.6352, 0.3859, 0.0456], ["Si", 0.6216, 0.8783, 0.0405], ["Si", 0.2909, 0.9745, 0.9979], ["Si", 0.2179, 0.5248, 0.0005], ["Si", 0.7164, 0.026, 0.9999], ["Si", 0.7758, 0.48, 0.0029], ["Ge", 0.9697, 0.2482, 0.0016], ["Ge", 0.0303, 0.7443, 0.0059], ["Ge", 0.5303, 0.2541, 0.0017], ["Ge", 0.4748, 0.7506, 0.0067], ["O", 0.4382, 0.7895, 0.5365], ["O", 0.0688, 0.3335, 0.7934], ["Ta", 0.612, 0.3411, 0.8599], ["Ta", 0.9551, 0.3912, 0.6458], ["O", 0.9452, 0.3111, 0.5926], ["O", 0.557, 0.1646, 0.637], ["O", 0.6002, 0.0992, 0.4466], ["O", 0.1015, 0.6028, 0.4458], ["Ta", 0.3449, 0.4484, 0.5617], ["O", 0.1243, 0.6266, 0.9867], ["O", 0.2508, 0.7265, 0.731], ["O", 0.8983, 0.3811, 0.9209], ["O", 0.6912, 0.7203, 0.7983], ["O", 0.408, 0.2103, 0.7664], ["O", 0.6461, 0.6631, 0.5402], ["O", 0.1007, 0.3063, 0.6493], ["O", 0.1257, 0.4634, 0.8651], ["O", 0.9135, 0.2341, 0.5103], ["O", 0.787, 0.9556, 0.9649], ["O", 0.3501, 0.4543, 0.6679], ["Ta", 0.7921, 0.7576, 0.8445], ["O", 0.5008, 0.3617, 0.9627], ["Ta", 0.0924, 0.6093, 0.5132], ["O", 0.9636, 0.5432, 0.6272], ["Ta", 0.8805, 0.2196, 0.9017], ["O", 0.7245, 0.5229, 0.7515], ["O", 0.5224, 0.9674, 0.6893], ["O", 0.5409, 0.543, 0.4674], ["O", 0.7418, 0.5306, 0.9581], ["O", 0.7106, 0.8716, 0.5674], ["O", 0.633, 0.9496, 0.7618], ["O", 0.9403, 0.6994, 0.8226], ["O", 0.3767, 0.8629, 0.9841], ["Ta", 0.0752, 0.6278, 0.8498], ["O", 0.227, 0.3203, 0.7207], ["O", 0.8416, 0.0578, 0.8947], ["O", 0.1198, 0.7318, 0.6483], ["O", 0.2096, 0.2139, 0.4737], ["O", 0.7133, 0.2454, 0.8918], ["O", 0.4565, 0.9931, 0.8133], ["O", 0.708, 0.9051, 0.839], ["O", 0.0482, 0.0248, 0.4749], ["O", 0.8657, 0.9453, 0.7242], ["O", 0.5089, 0.7953, 0.8586], ["Ta", 0.3145, 0.6529, 0.775], ["Ta", 0.6414, 0.2824, 0.6667], ["O", 0.2359, 0.503, 0.5228], ["O", 0.3389, 0.1657, 0.6605], ["Al", 0.6933, 0.3725, 0.7591], ["O", 0.2005, 0.2355, 0.8991], ["O", 0.1668, 0.7357, 0.8757], ["Al", 0.3212, 0.3446, 0.7627], ["O", 0.3243, 0.9309, 0.8954], ["O", 0.4874, 0.2153, 0.8572], ["Ta", 0.9183, 0.9384, 0.9264], ["Ta", 0.4462, 0.0296, 0.6453], ["O", 0.5344, 0.59, 0.7024], ["Ta", 0.3501, 0.7766, 0.8741], ["O", 0.3171, 0.7664, 0.8187], ["O", 0.865, 0.0565, 0.5736], ["Ta", 0.9663, 0.1796, 0.5595], ["O", 0.9966, 0.832, 0.9635], ["Ta", 0.6333, 0.6583, 0.7421], ["O", 0.9798, 0.4222, 0.7045], ["O", 0.8876, 0.8292, 0.8882], ["O", 0.4978, 0.9349, 0.6017], ["O", 0.0207, 0.1584, 0.7211], ["Ta", 0.9892, 0.3071, 0.7451], ["Ta", 0.4713, 0.5673, 0.6493], ["O", 0.2999, 0.9375, 0.6516], ["Ta", 0.2647, 0.3124, 0.6623], ["O", 0.8339, 0.2994, 0.7607], ["O", 0.0696, 0.9977, 0.9028], ["Al", 0.1735, 0.0833, 0.5003], ["O", 0.8024, 0.3264, 0.6566], ["O", 0.6312, 0.1354, 0.9843], ["Ta", 0.391, 0.1461, 0.8178], ["Ta", 0.2159, 0.0633, 0.9012], ["O", 0.1107, 0.6542, 0.5665], ["Al", 0.3469, 0.8554, 0.499], ["O", 0.7203, 0.7196, 0.4672], ["O", 0.9167, 0.7811, 0.6029], ["O", 0.2953, 0.481, 0.9616], ["O", 0.2795, 0.9833, 0.5124], ["O", 0.1679, 0.6043, 0.8015], ["O", 0.7529, 0.4474, 0.8601], ["Ta", 0.5603, 0.7915, 0.5742], ["O", 0.961, 0.5987, 0.8952], ["O", 0.7307, 0.9175, 0.6502], ["Ta", 0.24, 0.7998, 0.6767], ["O", 0.7269, 0.2978, 0.4698], ["O", 0.3668, 0.7034, 0.6629], ["Ta", 0.9956, 0.0051, 0.6977], ["O", 0.2926, 0.3361, 0.5996], ["O", 0.8828, 0.8746, 0.4417], ["O", 0.52, 0.4553, 0.8886], ["O", 0.9138, 0.412, 0.4365], ["O", 0.7127, 0.1238, 0.696], ["O", 0.1243, 0.9113, 0.7081], ["Ta", 0.693, 0.9643, 0.7072], ["Al", 0.029, 0.6773, 0.6102], ["O", 0.5642, 0.6851, 0.6178], ["O", 0.9569, 0.1718, 0.953], ["O", 0.5162, 0.633, 0.9701], ["O", 0.9389, 0.6855, 0.5121], ["O", 0.3723, 0.5688, 0.5969], ["O", 0.5005, 0.4319, 0.5416], ["O", 0.9583, 0.0018, 0.6435], ["Al", 0.5957, 0.5274, 0.5155], ["O", 0.9879, 0.2331, 0.859], ["Ta", 0.8292, 0.9174, 0.6061], ["O", 0.2426, 0.0948, 0.8416], ["O", 0.6026, 0.3248, 0.7189], ["O", 0.2852, 0.3128, 0.8168], ["Ta", 0.4477, 0.5125, 0.9381], ["O", 0.4298, 0.8826, 0.454], ["Ta", 0.8186, 0.5232, 0.9053], ["O", 0.8638, 0.367, 0.0001], ["O", 0.1175, 0.1339, 0.5492], ["O", 0.2299, 0.7424, 0.4848], ["O", 0.3655, 0.4956, 0.7667], ["Ta", 0.8638, 0.3841, 0.489], ["O", 0.4883, 0.7293, 0.7711], ["O", 0.3724, 0.6363, 0.9049], ["Ta", 0.5705, 0.8652, 0.8069], ["O", 0.3782, 0.3682, 0.4455], ["O", 0.759, 0.5025, 0.5109], ["O", 0.2437, 0.0509, 0.9594], ["Al", 0.7843, 0.6693, 0.5112], ["O", 0.616, 0.3468, 0.8042], ["O", 0.7254, 0.6633, 0.8838], ["O", 0.5736, 0.4223, 0.6422], ["O", 0.0033, 0.4639, 0.5111], ["Ta", 0.143, 0.3094, 0.849], ["O", 0.7044, 0.7734, 0.7128]]}, "structure_after_r2scan": {"lattice_angstrom": [[11.229, 0.0, 0.0], [0.0, 11.229, 0.0], [0.0, 0.0, 32.964]], "sites_fractional": [["Ge", 0.9906, 0.9822, 0.4277], ["Ge", 0.2701, 0.2654, 0.4267], ["Ge", 0.0156, 0.5106, 0.4089], ["Ge", 0.217, 0.7184, 0.4283], ["Ge", 0.5064, 0.9905, 0.422], ["Ge", 0.698, 0.2136, 0.4247], ["Ge", 0.482, 0.4727, 0.4247], ["Ge", 0.7735, 0.7771, 0.4218], ["Ge", 0.369, 0.1164, 0.384], ["Ge", 0.3704, 0.6189, 0.3858], ["Ge", 0.8699, 0.1224, 0.3877], ["Ge", 0.8677, 0.6305, 0.3775], ["Si", 0.1408, 0.3701, 0.3788], ["Si", 0.125, 0.8726, 0.3846], ["Si", 0.6176, 0.3672, 0.3812], ["Si", 0.6317, 0.8768, 0.3795], ["Si", 0.2466, 0.9948, 0.3415], ["Si", 0.2532, 0.5011, 0.3391], ["Si", 0.7532, 0.0021, 0.3403], ["Si", 0.7443, 0.4935, 0.3405], ["Ge", 0.9979, 0.2482, 0.3423], ["Ge", 0.0031, 0.7544, 0.3392], ["Ge", 0.4936, 0.2448, 0.34], ["Ge", 0.4992, 0.7485, 0.3421], ["Ge", 0.1264, 0.1236, 0.2981], ["Ge", 0.3736, 0.3764, 0.2981], ["Ge", 0.1264, 0.6236, 0.2981], ["Ge", 0.3736, 0.8764, 0.2981], ["Ge", 0.6264, 0.1236, 0.2981], ["Ge", 0.8736, 0.3764, 0.2981], ["Ge", 0.6264, 0.6236, 0.2981], ["Ge", 0.8736, 0.8764, 0.2981], ["Ge", 0.0014, 0.9986, 0.2545], ["Ge", 0.2486, 0.2514, 0.2545], ["Ge", 0.0014, 0.4986, 0.2545], ["Ge", 0.2486, 0.7514, 0.2545], ["Ge", 0.5014, 0.9986, 0.2545], ["Ge", 0.7486, 0.2514, 0.2545], ["Ge", 0.5014, 0.4986, 0.2545], ["Ge", 0.7486, 0.7514, 0.2545], ["Ge", 0.3736, 0.1236, 0.212], ["Ge", 0.3736, 0.6236, 0.212], ["Ge", 0.8736, 0.1236, 0.212], ["Ge", 0.8736, 0.6236, 0.212], ["Si", 0.1264, 0.3764, 0.212], ["Si", 0.1264, 0.8764, 0.212], ["Si", 0.6264, 0.3764, 0.212], ["Si", 0.6264, 0.8764, 0.212], ["Si", 0.2486, 0.9986, 0.1703], ["Si", 0.2486, 0.4986, 0.1703], ["Si", 0.7486, 0.9986, 0.1703], ["Si", 0.7486, 0.4986, 0.1703], ["Ge", 0.0014, 0.2514, 0.1703], ["Ge", 0.0014, 0.7514, 0.1703], ["Ge", 0.5014, 0.2514, 0.1703], ["Ge", 0.5014, 0.7514, 0.1703], ["Ge", 0.1264, 0.1236, 0.1277], ["Ge", 0.3736, 0.3764, 0.1277], ["Ge", 0.1264, 0.6236, 0.1277], ["Ge", 0.3736, 0.8764, 0.1277], ["Ge", 0.6264, 0.1236, 0.1277], ["Ge", 0.8736, 0.3764, 0.1277], ["Ge", 0.6264, 0.6236, 0.1277], ["Ge", 0.8736, 0.8764, 0.1277], ["Ge", 0.0023, 0.9984, 0.0837], ["Ge", 0.2504, 0.2503, 0.0816], ["Ge", 0.0015, 0.4986, 0.0836], ["Ge", 0.2462, 0.7552, 0.0867], ["Ge", 0.5006, 0.0004, 0.084], ["Ge", 0.7498, 0.252, 0.0862], ["Ge", 0.4981, 0.5002, 0.0851], ["Ge", 0.7474, 0.7547, 0.0831], ["Ge", 0.3839, 0.1283, 0.0383], ["Ge", 0.3573, 0.6178, 0.0457], ["Ge", 0.8633, 0.1159, 0.0436], ["Ge", 0.8776, 0.6313, 0.0414], ["Si", 0.1244, 0.3746, 0.0386], ["Si", 0.1412, 0.8863, 0.0419], ["Si", 0.635, 0.3865, 0.0454], ["Si", 0.6216, 0.8783, 0.0399], ["Si", 0.2913, 0.9762, 0.9984], ["Si", 0.2178, 0.5255, 0.0], ["Si", 0.7185, 0.0251, 0.9994], ["Si", 0.7751, 0.484, 0.0037], ["Ge", 0.9707, 0.2587, 0.0027], ["Ge", 0.0299, 0.744, 0.0042], ["Ge", 0.5346, 0.2542, 0.0011], ["Ge", 0.4738, 0.752, 0.0054], ["O", 0.4371, 0.7872, 0.5351], ["O", 0.0765, 0.3262, 0.7919], ["Ta", 0.6113, 0.3458, 0.8571], ["Ta", 0.9525, 0.3874, 0.6415], ["O", 0.9438, 0.2987, 0.5894], ["O", 0.5503, 0.1632, 0.6354], ["O", 0.6019, 0.1019, 0.4451], ["O", 0.1019, 0.604, 0.4445], ["Ta", 0.3437, 0.4426, 0.5606], ["O", 0.1245, 0.6264, 0.9855], ["O", 0.2442, 0.7289, 0.7293], ["O", 0.8845, 0.3896, 0.9168], ["O", 0.6808, 0.7192, 0.7977], ["O", 0.3917, 0.2151, 0.7636], ["O", 0.6465, 0.6613, 0.5396], ["O", 0.0955, 0.2951, 0.6465], ["O", 0.1139, 0.4647, 0.863], ["O", 0.9155, 0.2301, 0.5061], ["O", 0.7899, 0.9488, 0.9658], ["O", 0.3383, 0.4536, 0.6681], ["Ta", 0.784, 0.7629, 0.843], ["O", 0.5008, 0.3634, 0.9624], ["Ta", 0.0927, 0.6089, 0.5109], ["O", 0.9698, 0.5354, 0.62], ["Ta", 0.8837, 0.2251, 0.9022], ["O", 0.7243, 0.5258, 0.7489], ["O", 0.5178, 0.9633, 0.6868], ["O", 0.5393, 0.5423, 0.467], ["O", 0.7379, 0.5394, 0.9596], ["O", 0.705, 0.8711, 0.5662], ["O", 0.6259, 0.9464, 0.7589], ["O", 0.9282, 0.6941, 0.8204], ["O", 0.3755, 0.8652, 0.9832], ["Ta", 0.0649, 0.6296, 0.848], ["O", 0.2036, 0.3252, 0.7206], ["O", 0.8327, 0.0653, 0.9009], ["O", 0.1135, 0.7317, 0.6458], ["O", 0.208, 0.2143, 0.4711], ["O", 0.7176, 0.2519, 0.8857], ["O", 0.4466, 0.9963, 0.8092], ["O", 0.6978, 0.909, 0.8357], ["O", 0.0489, 0.0229, 0.4742], ["O", 0.86, 0.9425, 0.7224], ["O", 0.4995, 0.8003, 0.8571], ["Ta", 0.3057, 0.6548, 0.7735], ["Ta", 0.6384, 0.2818, 0.6647], ["O", 0.2351, 0.4995, 0.5225], ["O", 0.3351, 0.166, 0.6631], ["Al", 0.7071, 0.3729, 0.7566], ["O", 0.2043, 0.2432, 0.8995], ["O", 0.158, 0.7387, 0.8729], ["Al", 0.3044, 0.3488, 0.7622], ["O", 0.3138, 0.9345, 0.893], ["O", 0.4877, 0.2163, 0.8528], ["Ta", 0.9165, 0.9358, 0.9247], ["Ta", 0.4417, 0.0282, 0.6436], ["O", 0.5275, 0.5892, 0.7016], ["Ta", 0.3411, 0.7775, 0.8732], ["O", 0.31, 0.7662, 0.8175], ["O", 0.8716, 0.0437, 0.5686], ["Ta", 0.9688, 0.1714, 0.555], ["O", 0.9922, 0.8211, 0.9592], ["Ta", 0.6285, 0.6577, 0.7413], ["O", 0.981, 0.4246, 0.6985], ["O", 0.8926, 0.8457, 0.8802], ["O", 0.4943, 0.9308, 0.6011], ["O", 0.0156, 0.1571, 0.7176], ["Ta", 0.009, 0.3106, 0.7401], ["Ta", 0.4621, 0.5658, 0.6491], ["O", 0.2929, 0.9382, 0.6495], ["Ta", 0.2584, 0.3099, 0.6593], ["O", 0.8512, 0.3101, 0.756], ["O", 0.0648, 0.0089, 0.9048], ["Al", 0.1768, 0.083, 0.4976], ["O", 0.796, 0.3277, 0.6513], ["O", 0.6354, 0.1352, 0.9827], ["Ta", 0.3837, 0.1513, 0.8155], ["Ta", 0.2137, 0.0705, 0.9023], ["O", 0.1148, 0.6625, 0.5632], ["Al", 0.351, 0.8545, 0.4961], ["O", 0.7195, 0.7201, 0.4665], ["O", 0.9106, 0.7736, 0.6001], ["O", 0.2901, 0.4786, 0.9601], ["O", 0.2854, 0.9844, 0.5081], ["O", 0.1577, 0.6081, 0.7994], ["O", 0.7348, 0.47, 0.8609], ["Ta", 0.5574, 0.7876, 0.5729], ["O", 0.9539, 0.6074, 0.8952], ["O", 0.7285, 0.9132, 0.6481], ["Ta", 0.232, 0.8009, 0.6747], ["O", 0.725, 0.3014, 0.4686], ["O", 0.359, 0.7024, 0.6614], ["Ta", 0.99, 0.0029, 0.696], ["O", 0.2921, 0.3298, 0.5998], ["O", 0.8855, 0.8719, 0.441], ["O", 0.5065, 0.4502, 0.8869], ["O", 0.9156, 0.413, 0.4358], ["O", 0.708, 0.1199, 0.693], ["O", 0.1197, 0.9111, 0.7068], ["Ta", 0.6897, 0.961, 0.7049], ["Al", 0.0284, 0.6752, 0.6064], ["O", 0.556, 0.6782, 0.6162], ["O", 0.9685, 0.1939, 0.9526], ["O", 0.51, 0.6361, 0.9671], ["O", 0.939, 0.6831, 0.5103], ["O", 0.3626, 0.5623, 0.5964], ["O", 0.5003, 0.4321, 0.5416], ["O", 0.954, 0.9964, 0.6417], ["Al", 0.5962, 0.5255, 0.5147], ["O", 0.9905, 0.2292, 0.8592], ["Ta", 0.8284, 0.913, 0.6038], ["O", 0.2358, 0.1064, 0.8413], ["O", 0.6121, 0.3231, 0.7176], ["O", 0.288, 0.3226, 0.8177], ["Ta", 0.442, 0.5113, 0.9369], ["O", 0.4382, 0.8812, 0.4522], ["Ta", 0.8094, 0.5368, 0.9062], ["O", 0.863, 0.3732, 0.9964], ["O", 0.1227, 0.1324, 0.5467], ["O", 0.2351, 0.7418, 0.482], ["O", 0.3544, 0.4977, 0.7643], ["Ta", 0.8641, 0.383, 0.4877], ["O", 0.4802, 0.7304, 0.7695], ["O", 0.3651, 0.6371, 0.903], ["Ta", 0.5588, 0.8673, 0.8049], ["O", 0.3808, 0.3654, 0.4443], ["O", 0.7592, 0.5018, 0.5099], ["O", 0.2463, 0.0539, 0.9593], ["Al", 0.7842, 0.6673, 0.5099], ["O", 0.6297, 0.3468, 0.8017], ["O", 0.7204, 0.6839, 0.8863], ["O", 0.5624, 0.4191, 0.6418], ["O", 0.0043, 0.4637, 0.5105], ["Ta", 0.1432, 0.31, 0.8486], ["O", 0.6987, 0.7697, 0.7109]]}, "definitions": "The barrier for holes is the channel's valence edge less the insulator's, and that for electrons is the insulator's conduction edge less the channel's. By our own rule, the glass's valence edge passes over one filled level for every 20 anions, which in oxides usually puts it 0.2 to 0.7 eV under the highest, and with nitrogen can put it further. Its conduction edge passes over up to as many empty levels that are spread over fewer than ten atoms.", "run_times": ["r²SCAN and HSE06 on the channel's crystal in our DFT code (8 atoms): 227 s on 16 vCPUs (AMD EPYC).", "melt, quench and vibrations of the glass with PET-MAD, 6 runs (99 atoms): 953 to 1,958 s each on 4 vCPUs (AMD EPYC, Intel Xeon).", "r²SCAN relaxation of the glass in our DFT code, 6 runs (99 atoms): 158 to 726 s each on 16 vCPUs (AMD EPYC, Intel Xeon).", "levels of the glass in our DFT code, once with HSE06 and twice with dielectric-dependent PBE0, 6 runs (99 atoms): 234 to 569 s each on 16 vCPUs (AMD EPYC, Intel Xeon).", "melt and quench of the insulator on the channel with PET-MAD, 10 runs (223 atoms): 582 to 955 s each on 16 vCPUs (Intel Xeon).", "r²SCAN relaxation of the stack in our DFT code, 10 runs (223 atoms): 179 to 916 s each on 16 vCPUs (AMD EPYC, Intel Xeon)."]}